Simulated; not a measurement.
{"formula": "Cs3MgH5", "space_group": "I4/mcm", "property": "effective masses", "method": {"name": "r²SCAN without spin–orbit coupling or phonons, as the bare bands' conductivity masses, averaged over each edge's carriers at 300 K", "program": "The DFT code and BoltzTraP2 26.3.1", "known_error": "In our tests against HSE06 with spin–orbit coupling, r²SCAN's mean masses were 8% off for the electrons of 12 semiconductors and 13% off for the holes of nine, which were mostly too light."}, "notes": ["A carrier's mass is the harmonic mean over directions.", "The distance to the next band is the least at one k-point, among the states within 0.1 eV of the edge.", "The remaining notes are on the crystal's structure and ground state.", "The gap in r²SCAN is typically 20 to 30% too narrow, by our tests."], "structure": {"cell": {"a": 8.327, "c": 12.77}, "sites": [["Cs", "4a", 0, 0, 0.25], ["Cs", "8h", 0.1792, 0.6792, 0], ["Mg", "4b", 0, 0.5, 0.25], ["H", "4c", 0, 0, 0], ["H", "16l", 0.1256, 0.6256, 0.3373]], "relaxed_in": "r²SCAN", "starting_structure": "a measured one, of the deuterated compound, from the Crystallography Open Database"}, "values": {"electron_mass_mₑ": 0.9, "electron_masses_by_direction_mₑ": {"in the ab plane": 1.2, "along c": 0.61}, "electron_density_of_states_mass_mₑ": 1.9, "effective_density_of_conduction_states_at_300_K_per_cm3": 6.5e+19, "conduction_bottom_at": "Γ", "distance_to_the_next_conduction_band_eV": 0.01, "hole_mass_mₑ": 0.92, "hole_masses_by_direction_mₑ": {"in the ab plane": 0.95, "along c": 0.88}, "hole_density_of_states_mass_mₑ": 0.88, "effective_density_of_valence_states_at_300_K_per_cm3": 2.1e+19, "valence_top_at": "Γ", "distance_to_the_next_valence_band_eV": 1.0}, "ground_state": {"method": "r²SCAN", "program": "dft", "energy_above_hull_meV_per_atom": 0, "magnetic_order": "none"}, "run_times": {"this_property": ["r²SCAN single point with band energies (18 atoms, 3×3×3 k-mesh, bands at 18 k-points): 10 s on 4 vCPUs (AMD EPYC).", "r²SCAN single point with band energies, 5 runs (18 atoms, 3×3×3 k-mesh): from 6 s (bands at 175 k-points) to 20 s (bands at 320 k-points) on 16 vCPUs (AMD EPYC), summing to 61 s.", "BoltzTraP2, band interpolation and Boltzmann transport (18 atoms, 6 bands, 368 irreducible k-points): 7 s on 4 vCPUs (Intel Xeon).", "Together these used 17 vCPU-minutes."]}}